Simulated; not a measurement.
{"formula": "RhPdB", "space_group": "Fdd2", "property": "relaxed structure and formation energy", "method": {"name": "r²SCAN", "program": "dft", "known_error": "On alloys and other crystals with few anions or none in our tests, it missed measured formation enthalpies by 0.05 eV per atom and volumes by 1.5% on average. Its competing phases and elements may have used any of our builds. Put on one zero, their energies agreed within 0.13 meV per atom in nine of ten, but about one magnetic run in fifty ended in another state."}, "notes": ["A learned potential took the relaxation's first steps, and DFT finished it. No distortion of lower symmetry was looked for, except any that an order of spins or orbitals brings, so the crystal may be unstable against one.", "The hull is built from a list of measured and predicted phases of these elements, in the same method. Most of those were relaxed by a learned potential and then loosely by DFT, which in a few left the potential's cell as it was.", "In our tests the cohesive energies of 22 transition metals missed by 0.4 eV per atom on average, and a compound carries its elements' errors in proportion.", "The states at the Fermi level are averaged over about 0.1 eV.", "The formation energy is relative to fcc Rh, fcc Pd (ferromagnetic in r²SCAN, unlike the real metal; the moments lower that metal by about 10 meV per Pd atom) and α-rhombohedral B.", "Our list of phases has no other structure of this formula, so none was compared."], "structure": {"cell": {"a": 8.679, "b": 10.091, "c": 6.616}, "sites": [["Rh", "16b", 0.0231, 0.131, 0], ["Pd", "16b", 0.0809, 0.1177, 0.5752], ["B", "16b", 0.0551, 0.2307, 0.2733]], "relaxed_in": "r²SCAN", "before_relaxation": {"source": "a calculated one, made by putting other elements into a structure from the Materials Project or the Crystallography Open Database and relaxing it with the learned potential PET-OMat", "space_group": "Fdd2", "cell": {"a": 8.715, "b": 10.146, "c": 6.681}, "sites": [["Rh", "16b", 0.0173, 0.1322, 0], ["Pd", "16b", 0.0875, 0.1177, 0.586], ["B", "16b", 0.0572, 0.232, 0.2734]]}}, "values": {"formation_energy_eV_per_atom": -0.354, "energy_above_hull_meV_per_atom": 0, "cohesive_energy_eV_per_atom": 5.6, "band_gap_eV": 0.0, "states_at_fermi_level_per_eV_per_atom": 0.42, "unenhanced_sommerfeld_coefficient_mJ_per_K2_per_mol_of_atoms": 0.98, "density_g_per_cm3": 10.09, "volume_Å3_per_atom": 12.07, "magnetic_order": "none", "dimensions_of_bonding": 3, "is_polar": true, "nearest_neighbours_Å": {"Rh–B": 2.09, "Pd–B": 2.21}, "neighbours": {"Rh": "4 B at 2.09 to 2.21 Å, 3 Rh (1 at 2.67 and 2 at 2.73 Å) and 5 Pd at 2.72 to 2.94 Å", "Pd": "3 B (1 at 2.21, 1 at 2.31 and 1 at 2.33 Å), 5 Rh at 2.72 to 2.94 Å and 3 Pd (2 at 2.73 and 1 at 2.76 Å)", "B": "4 Rh at 2.09 to 2.21 Å and 3 Pd (1 at 2.21, 1 at 2.31 and 1 at 2.33 Å)"}, "lowest_mixture_of_other_formulas": [{"formula": "Rh5B4", "space_group": "P6_3/mmc", "share_of_atoms": 0.6, "formation_energy_eV_per_atom": -0.413, "structure_is_from": "the Materials Project"}, {"formula": "Pd5B", "space_group": "P2_1/c", "share_of_atoms": 0.4, "formation_energy_eV_per_atom": -0.226, "structure_is_from": "the Materials Project"}], "energy_above_that_mixture_meV_per_atom": -16}, "notes_on_the_results": {"notes": ["The relaxed crystal is itself among the listed phases, one built by analogy with a form of IrPdB.", "No lower state came from starting with parallel or opposed spins."]}, "run_times": {"relaxation_and_ground_state": ["The learned potential PET-MAD, first guess at the structure, which DFT may not use (12 atoms): 20 s on 4 vCPUs (Intel Xeon).", "r²SCAN single point, 6 runs (12 atoms): from 12 s (245 k-points, light settings) to 28 s (245 k-points, spin-polarised, light settings) on 4 vCPUs (AMD EPYC), summing to 1.9 min.", "r²SCAN single point, 6 runs: from 9 s (12 atoms, 245 k-points, spin-polarised, light settings) to 35 s (24 atoms, 128 k-points, spin-polarised, light settings) on 16 vCPUs (AMD EPYC), summing to 1.9 min.", "r²SCAN relaxation (12 atoms, 288 k-points, 6 steps): 12 s on 16 vCPUs (AMD EPYC).", "r²SCAN single point with band energies (12 atoms, 7×7×7 k-mesh, bands at 254 k-points): 21 s on 16 vCPUs (AMD EPYC).", "Together these used 48 vCPU-minutes."]}}